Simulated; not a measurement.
{"formula": "CrRh5Ir2", "space_group": "I4/mmm", "property": "magnetic moments under pressure", "method": {"name": "r²SCAN, from cells of slightly less and more volume with the shape and atoms relaxed, at 0 K", "program": "dft", "known_error": "In our tests of r²SCAN on three strongly magnetic metals, the net moment's fall with pressure was within 12% of the measured one in two of them, but three times too small in YFe₂, and in 29 crystals whose d ln m/d ln V was 1 or more, another meta-GGA found no magnetic order in half, and typically differed by a factor of two in the rest."}, "notes": ["The values leave out spin–orbit coupling.", "The remaining notes are on the crystal's structure and ground state.", "r²SCAN puts the magnetic metals Cr, Fe and Co too low in energy beside many of their compounds, so one that has been made can seem unstable, most of all where that element is among its competing phases.", "r²SCAN can give a metal moments that are too large, or that the real one lacks, and can choose the wrong order."], "caution": "The crystal's structure or ground state is in some doubt; see the notes after the results.", "values": {"log_moment_slope_with_log_volume": 2.18, "hydrostatic_bulk_modulus_GPa": 273}, "structure": {"cell": {"a": 3.797, "c": 15.289}, "sites": [["Cr", "2a", 0, 0, 0], ["Rh", "2b", 0, 0, 0.5], ["Rh", "8g", 0, 0.5, 0.1247], ["Ir", "4e", 0, 0, 0.2519]], "relaxed_in": "r²SCAN", "starting_structure": "a calculated one from the Alexandria database"}, "ground_state": {"method": "r²SCAN", "program": "dft", "energy_above_hull_meV_per_atom": 33, "magnetic_order": "ferromagnetic", "kind_of_order_is_decided_in_this_method": false}, "notes_on_the_results": {"notes": ["With 2% less and more volume (steps of 0.02 in ln V), and the shape and atoms relaxed, in the same magnetic order, the pressure changes by +5.74 and −5.16 GPa, which is a bulk modulus of 273 GPa. Each 1% of volume changes a by 0.32% and c by 0.35%.", "The integral of the spin density's size, which is 0.53 μB per atom, changes by −4.36% when squeezed and by +4.37% when stretched, so d ln m/d ln V is 2.18. The net moment changes by −0.030 and +0.024 μB per formula unit.", "The remaining notes are on the crystal's structure and ground state.", "The magnetic order is undecided, since the lowest states are too close to rank with confidence."]}, "run_times": {"this_property": ["r²SCAN relaxation in a fixed cell, 5 runs (8 atoms, 800 k-points, spin-polarised): from 10 s (1 step) to 33 s (4 steps) on 16 vCPUs, summing to 1.7 min."]}}